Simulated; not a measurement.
{"formula": "CH3NH3SnCl3", "space_group": "Pm", "property": "spin–orbit splittings at the band edges", "method": {"name": "r²SCAN with spin–orbit coupling", "program": "dft", "known_error": "In our tests on 11 semiconductors with no atom heavier than tellurium, r²SCAN's split-off energies were typically 5% under the measured ones (in Carrier and Wei, arXiv:cond-mat/0403409), while its gaps are usually too narrow, and its spin splittings have had only one test against measurement (Sakano et al., arXiv:1205.3005)."}, "notes": ["The bands, and so the gap, were made self-consistent with spin–orbit coupling, with no atom moved.", "Coordinates of k are in the reciprocal axes of the conventional cell.", "The remaining notes are on the crystal's structure and ground state.", "The gap in r²SCAN+rVV10 is typically 20 to 30% too narrow, by our tests.", "With spin–orbit coupling a gap in r²SCAN+rVV10 is usually too narrow, so it needn't be nearer the real one than the gap without."], "caution": "The crystal's structure or ground state is in some doubt; see the notes after the results.", "values": {"r²SCAN_gap_without_the_coupling_eV": 2.42, "r²SCAN_gap_with_the_coupling_eV": 2.22, "valence_top_at": "near k = (0.48, 0.5, −0.47)", "conduction_bottom_at": "near k = (0.46, 0.45, −0.44)", "valence_spin_splitting_meV": 26, "valence_spin_splitting_coefficient_α_eV_Å": 0.46, "conduction_spin_splitting_meV": 240, "conduction_spin_splitting_coefficient_α_eV_Å": 1.6}, "structure": {"cell": {"a": 5.713, "b": 5.508, "c": 5.721, "beta": 98.62}, "sites": [["N", "1a", 0, 0, 0], ["H", "1a", -0.0405, 0, 0.8197], ["H", "1a", 0.8418, 0, 0.3081], ["H", "2c", 0.1023, 0.1515, 0.0473], ["H", "2c", 0.6823, 0.1624, 1.0657], ["Sn", "1b", 0.364, 0.5, 0.6018], ["C", "1a", 0.785, 0, 0.1182], ["Cl", "1a", 0.3388, 0, 0.5656], ["Cl", "1b", 0.3052, 0.5, 0.144], ["Cl", "1b", 0.9148, 0.5, 0.5916]], "relaxed_in": "r²SCAN+rVV10", "starting_structure": "a calculated one from the Materials Project"}, "ground_state": {"method": "r²SCAN+rVV10", "program": "dft", "energy_above_hull_meV_per_atom": 44, "magnetic_order": "none"}, "notes_on_the_results": {"notes": ["Without the coupling, the conduction edge at the zone-boundary point k = (0.5, 0.5, −0.5) has three levels within 753 meV. With it, the second pair of levels there lies 397 meV higher than the first, and the third 925 meV higher. The closest fit to one threefold level has a split-off energy of 449 meV. That doesn't count as a value, since levels so far apart may be unrelated, and fit by chance.", "Without the coupling, the valence edge isn't a threefold level that lies clear of the other bands, so it gets no split-off energy.", "Spins at the valence edge: the band's two branches lie 26 meV apart. The edge lies 0.039 Å⁻¹ from the zone-boundary point k = (0.5, 0.5, −0.5), where time reversal makes them meet, and 6.4 meV higher than the band there. Near that point they part by 2αk, with a linear coefficient α of 0.46 eV Å along [0 1 0], 0.36 roughly along [3 0 −2], and next to nothing at right angles to both. The edge's offset is partly in a direction with less splitting, and parts the levels only as 0.029 Å⁻¹ would at the largest α. The spins circle round the point at right angles to k, in Rashba's pattern. Their component along any one axis makes up at most 62% of their squared length, with each direction of k weighted by its splitting squared. Rashba's pattern makes up 97% of the spins' squared length, with the same weights.", "Spins at the conduction edge: the band's two branches lie 237 meV apart. The edge lies 0.098 Å⁻¹ from the zone-boundary point k = (0.5, 0.5, −0.5), where time reversal makes them meet, and 61 meV lower than the band there. Near that point they part by 2αk, with a linear coefficient α of 1.63 eV Å along [0 1 0], 0.92 roughly along [2 0 −3], and next to nothing at right angles to both. The edge's offset is partly in a direction with less splitting, and parts the levels only as 0.074 Å⁻¹ would at the largest α. The spins mix Rashba's pattern with Dresselhaus's. Their component along any one axis makes up at most 88% of their squared length, with each direction of k weighted by its splitting squared. But the spin–orbit field that splits the branches keeps less to one axis than the spins do, since they follow it more fully along some axes than along others. The field's share, which is the largest α² over the sum of α² along α's three principal axes, is 76%, and counts as the overall share. Rashba's pattern makes up 25% of the spins' squared length, with the same weights.", "The remaining notes are on the crystal's structure and ground state.", "The crystal's relaxation moved far from the starting structure."]}, "run_times": {"this_property": ["r²SCAN single point, 2 runs (12 atoms): 10 s (48 k-points) and 26 s (200 k-points) on 4 vCPUs (Intel Xeon).", "r²SCAN single point with band energies (12 atoms, 48 k-points, bands at 124 k-points): 9 s on 16 vCPUs (Intel Xeon).", "r²SCAN single point with band energies (12 atoms, 48 k-points, bands at 29 k-points): 15 s on 4 vCPUs (Intel Xeon).", "r²SCAN+SOC single point with band energies (12 atoms, 48 k-points, with a search for the band edges over many further k-points): 41 s on 16 vCPUs (Intel Xeon).", "Together these used 17 vCPU-minutes."]}}